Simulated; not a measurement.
{"formula": "Cu3CdTi4O12", "space_group": "Im-3", "property": "the electronic and static permittivities, Born charges and optical vibrations at Γ", "method": {"name": "the dielectric response, starting from the crystal as relaxed in PBE0", "program": "our DFT code", "as_run": ["Our DFT code calculated the response to a field and the vibrations at Γ by perturbation theory in PBE0, for the relaxed crystal, in its magnetic order. The force constants come from a coarser k-mesh than usual, on which soft polar vibrations come out too soft."], "in_general": "Perturbation theory gives the electronic permittivity and, except in most magnets, the Born charges. Where it can't take the ground state's functional, another stands in. Harmonic vibrations give the ions' part. Against measurements, r²SCAN's electronic permittivity was typically 5% off (HSE06's 2%), at worst 31% high or 66% low, and the top frequency 3%. Across 120 crystals, r²SCAN's static permittivity was typically 4% off below 20, and 21% above. Our DFT code gives the electrons' response and force constants. A repeat uses VASP. Our own scripts take slopes where runs give only forces or Berry phases, impose symmetry and sum rules, find the modes, and apply Gonze and Lee's formulas."}, "notes": ["Our DFT code calculated the response to a field and the vibrations at Γ by perturbation theory in PBE0, for the relaxed crystal, in its magnetic order. The force constants come from a coarser k-mesh than usual, on which soft polar vibrations come out too soft."], "caution": "Some of these results are doubtful; see the notes after them.", "structure": {"cell": {"a": 7.37}, "sites": [["Cu", "6b", 0, 0.5, 0.5], ["Cd", "2a", 0, 0, 0], ["Ti", "8c", 0.25, 0.25, 0.25], ["O", "24g", 0, 0.18, 0.3037]], "relaxed_in": "PBE0", "starting_structure": "a measured one from the Crystallography Open Database"}, "values": {"electronic_permittivity": null, "static_permittivity": null, "refractive_index": null, "birefringence": null, "lowest_optical_vibration_at_Γ_in_cm⁻¹": null, "highest_vibration_at_Γ_without_the_longitudinal_shift_in_cm⁻¹": null, "highest_vibration_at_Γ_with_the_longitudinal_shift_in_cm⁻¹": null}, "notes_on_the_results": {"notes": ["This tool's values are printed only as calculated, and are too unsure to count as results. It has a soft vibration that may be polar, which may need a finer k-mesh than is used for a cell of this size.", "Electronic permittivity ε∞, with the ions held: 5.92. Well below the gap and above the vibrations, the mean gives a refractive index of 2.433.", "Born charges in e, as means over directions: Cu +2.11 (principal values +1.31, +2.44 and +2.58), Cd +2.70, Ti +6.59, O −2.95 (principal values −4.86, −2.30 and −1.70).", "The static permittivity is too unsure to count as a result. A polar vibration, at 39 cm⁻¹, is too near zero to tell whether the crystal would distort, since for such a vibration a real frequency under 60 cm⁻¹ can't be told from an imaginary one. As calculated, the static permittivity would be 614. The polar vibrations' mean frequency, weighted by what each adds and taken over inverse squares, is only roughly 42 cm⁻¹.", "Optical vibrations at Γ, without the longitudinal shift, run from 39 to 758 cm⁻¹, and number 57. The lowest one's kinetic energy is 46% Cd, 23% O, 19% Ti and 13% Cu, and the highest one's 100% O. With the field that a long polar wave brings, the polar vibrations reach 757 cm⁻¹ at most, so the highest frequency is still the 758 of one that isn't polar."], "on_the_method": {"caveats": ["This tool's values are printed only as calculated, and are too unsure to count as results. It has a soft vibration that may be polar, which may need a finer k-mesh than is used for a cell of this size.", "The static permittivity is too unsure to count as a result. A polar vibration, at 39 cm⁻¹, is too near zero to tell whether the crystal would distort, since for such a vibration a real frequency under 60 cm⁻¹ can't be told from an imaginary one."]}}, "run_times": {"this_calculation": ["Our DFT code, PBE0 DFPT Γ-point phonons with their ground state (40 atoms, 3×3×3 k-mesh, spin-polarised): 1.7 h on 32 vCPUs (AMD EPYC).", "Our DFT code, PBE0 single point (40 atoms, 3×3×3 k-mesh, spin-polarised): 80 s on 16 vCPUs (Intel Xeon).", "Our DFT code, PBE0 DFPT permittivity and Born charges with their ground state (40 atoms, 3×3×3 k-mesh, spin-polarised): 11 min on 32 vCPUs (Intel Xeon).", "Together these used 62 vCPU-hours."]}}